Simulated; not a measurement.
{"formula": "La2PtAl6Si4", "space_group": "R-3m", "property": "optical response and colour of a metal", "method": {"name": "r²SCAN", "program": "dft", "known_error": "In our tests on 21 metals, its reflectance near 633 nm missed the measured one by 4 percentage points in the median, but by 19 to 28 in copper, TiN and AuAl₂, and in an earlier test by 38 in VN."}, "notes": ["The spectrum is that of independent particles, without local fields or spin–orbit coupling. The free electrons' damping isn't calculated, but taken as 0.1 eV. The transitions between bands are smeared by 0.1 eV, and their lifetimes, which would smooth peaks and dips, are left out.", "A reflectance is a flat surface's at normal incidence, and the colour is that of its mirror reflection in daylight. They and ε are means over polarisations. The film is free-standing and has that mean ε, and the sunlight is AM1.5G. The sphere is far smaller than the wavelength, and a value for a range is a mean over photon energy. The dip is the lowest clear local minimum from 390 to 750 nm, and its place is only rough.", "r²SCAN misplaces the f levels of La, so the transitions from or to them are unreliable.", "The lowest plasmon is taken as the first energy at which ε₁ rises through zero with an ε₂ under 2, or under 5 if that zero is sharp. The strongest peak of energy loss can lie far higher. Over 8 eV ε₁ often grazes zero, so the plasmon can be many eV wide, and another zero could have counted. Its energy hasn't been tested against measurement."], "structure": {"cell": {"a": 4.195, "c": 53.086}, "sites": [["La", "6c", 0, 0, 0.4326], ["Pt", "3a", 0, 0, 0], ["Al", "6c", 0, 0, 0.0476], ["Al", "6c", 0, 0, 0.1842], ["Al", "6c", 0, 0, 0.3193], ["Si", "6c", 0, 0, 0.1365], ["Si", "6c", 0, 0, 0.2695]], "relaxed_in": "r²SCAN", "starting_structure": "a guess, made by putting other elements into another crystal's structure, and relaxing or resizing it with learned potentials"}, "values": {"unscreened_plasma_energy_of_free_electrons_eV": 3.6, "least_unscreened_plasma_energy_over_polarisations_eV": 2.01, "polarisation_of_plasmon_and_onset": "across c", "lowest_plasmon_eV": 14.84, "interband_onset_eV": null, "reflectance_percent": {"450 nm": 48, "550 nm": 46, "633 nm": 52, "650 nm": 52}, "permittivity_at_633_nm": {"ε1": 5.3, "ε2": 22}, "dip_in_reflectance": {"wavelength_nm": 490, "reflectance_percent": 45}, "interband_ε2": {"0.5 eV": 15, "0.75 eV": 21, "1 eV": 19, "1.25 eV": 16, "1.5 eV": 16, "2 eV": 21, "3 eV": 16, "5 eV": 10}, "colour_CIELAB": {"L*": 74, "a*": 5, "b*": 0, "C*": 5}, "sunlight_absorbed_by_an_opaque_piece_percent": 50, "daylight_through_a_10_nm_film_percent": 26, "width_of_hyperbolic_range_eV": 0.0, "absorption_of_a_small_sphere_in_water_um2_per_um3": {"400 to 700 nm": 12, "700 to 1350 nm": 5.5}, "mean_interband_ε2_from_800_to_2500_nm": 18}, "ground_state": {"method": "r²SCAN", "program": "dft", "energy_above_hull_meV_per_atom": 5, "magnetic_order": "none"}, "notes_on_the_results": {"notes": ["The free electrons' plasma energy is 3.60 eV (4.2 across c and 2.0 along c). The plasmon is given for light polarised across c, where the crystal conducts best. That polarisation's ε₁ first rises through zero at 0.88 eV, but with an ε₂ of 18 that is too damped to count as a plasmon. The lowest zero that is sharp, or has little loss, is the plasmon at 14.84 eV.", "Up to 8 eV, the mean ε₂ of the transitions between bands has local peaks of 21 at 0.8 eV and 22 at 1.9 eV. For light polarised across c, the ε₂ of the transitions between bands is already over 1 at 0.3 eV, the lowest energy that is looked at, so no onset is given. A clear window, in which it stays under 1 just above the plasmon, is looked for only where the plasmon lies under 5 eV.", "At 633 nm, depending on the polarisation, it reflects 54% across c and 49% along c, a contrast of 4 points by the unrounded values.", "Between 0.5 and 5 eV, a small sphere of it in water absorbs with its most prominent peak at 1.26 eV, where its cross-section for each volume is 6.3 μm² per μm³ and ε is 4.8 + 15i for the polarisation that absorbs most. By 5 eV that cross-section has risen further, to 51. The sphere's plasmon needs ε₁ near −3.5 and a small ε₂.", "From 3.46 eV to 4.03 eV, ε₁ is negative for one polarisation and positive for another, and that is the widest of several such stretches. But to count as hyperbolic it has to be larger in size than ε₂ in both, and no such range is 0.05 eV wide. Within that stretch it comes nearest at 3.70 eV, where ε is −1.8 + 15i across c and 2.2 + 18i along c."]}, "run_times": {"this_property": ["r²SCAN single point with independent-particle optics (13 atoms, 256 k-points, 145 bands, k·p interpolation between the k-points): 93 s on 4 vCPUs (AMD EPYC)."]}}